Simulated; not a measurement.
{"formula": "Ga3AlP4", "space_group": "P-43m", "property": "a dopant's or impurity's charge states, levels and formation energy", "of": {"defect": "N on P's site"}, "series": ["Guests on P's site in Ga3AlP4 (P-43m)", "N on P's site in different crystals"], "results": {"r²SCAN": {"method": {"name": "r²SCAN supercell at one k-point, searched from several starting structures in PBEsol, corrected for its size, and set against HSE06's band edges, with the energies of the states that are stable or nearly so from a larger supercell of 96 atoms", "program": "VASP 6.6.1 for the supercells and the alignment of the band edges, and our DFT code for the host's permittivities, gap in HSE06 and competing phases, with our own scripts for the search, the relaxations and the size correction", "known_error": "As it's run here, against 16 measured levels of s and p elements on a site (12 in Si or Ge), this method was 0.09 eV off on average, or 7% of the gap (34% at worst), where guessing mid-gap is 31% off. That passed our mark. It gave no value for 2 more. The tests of the method as it's run here weren't blind: the calculation, and our rules for which values count, were refined after results on those cases had been seen, though nothing was fitted to them. Formation energies were checked only for 8 interstitial 3d metals in Si, and were 0.43 eV (16%) from measured ones on average, and mostly too low.", "formation_energies": "They are VASP's, all raised by 0.10 eV, which is our DFT code's difference from it on single points at a charge of 0, each with its own elements. That is because VASP's PAW files here are lighter."}, "values": {"host_band_gap_in_HSE06_eV": 2.29, "stable_charges": [0], "transition_levels": [], "formation_energy_with_fermi_level_at_valence_band_top_eV": {"0": 2.58}, "formation_energy_with_fermi_level_in_mid_gap_eV": 2.58, "growth_for_these_energies": {"favours_the_defect": "most", "chemical_potentials_from_elements_at_0_K_eV": {"N": -1.76, "P": 0.0}, "in_equilibrium_with": ["solid AlP from the Materials Project", "solid AlN from the Materials Project"]}}, "bader_charges": {"method": "Bader's partition of r²SCAN's density in our DFT code, on VASP's structures and spins, in units of e. They are usually much smaller than formal charges.", "by_the_cell's_charge": {"0": {"guest": -1.76, "atom_that_it_replaces": -1.24, "nearest_neighbours": [{"element": "Ga", "count": 3, "mean_charge": 1.09, "in_the_perfect_crystal": 0.92}, {"element": "Al", "count": 1, "mean_charge": 2.27, "in_the_perfect_crystal": 2.21}]}}}, "second_code": {"method": "Our DFT code repeated the stable states in r²SCAN as single points on VASP's structures and spins, with its own PAW files and its own energies of the elements. It then searched each for a lower electronic state, with the spin free and the atoms held. The structures, the band edges, any change in a larger supercell and any hydrogen-like estimate are taken from the first calculation, so those aren't checked.", "formation_energy_from_the_elements_in_mid_gap": {"VASP_eV": 0.72, "dft_eV": 0.82, "difference_as_percent": 14.4}, "search_by_charge": {"0": "It found no state more than 0.05 eV lower."}}}, "HSE06": {"method": {"name": "HSE06 supercell at one k-point, with the atoms relaxed from where r²SCAN left them after a search in PBEsol, and corrected for its size, with r²SCAN's changes of energy in a larger supercell of 96 atoms", "program": "Our DFT code, after the semilocal runs in VASP 6.6.1, with our own scripts for the search, the relaxations and the size correction", "known_error": "As it's run here, against 18 measured levels of s and p elements on a site (13 in Si or Ge), this method was 0.08 eV off on average, or 9% of the gap (36% at worst), and mostly too high, where guessing mid-gap is 32% off. That passed our mark. The tests of the method as it's run here weren't blind: the calculation, and our rules for which values count, were refined after results on those cases had been seen, though nothing was fitted to them."}, "values": {"host_band_gap_eV": 2.29, "stable_charges": [0], "transition_levels": []}}, "DD-RSH-CAM": {"method": {"name": "DD-RSH-CAM supercell at one k-point, with the atoms relaxed from where r²SCAN left them after a search in PBEsol, and corrected for its size, with r²SCAN's changes of energy in a larger supercell of 96 atoms", "program": "Our DFT code, after the semilocal runs in VASP 6.6.1, with our own scripts for the search, the relaxations and the size correction", "known_error": "As it's run here, against 16 measured levels of s and p elements on a site (13 in Si or Ge), this method was 0.10 eV off on average, or 10% of the gap (42% at worst), and mostly too high, where guessing mid-gap is 31% off. That passed our mark. It gave no value for 2 more. The tests of the method as it's run here weren't blind: the calculation, and our rules for which values count, were refined after results on those cases had been seen, though nothing was fitted to them."}, "values": {"host_band_gap_eV": 2.37, "stable_charges": [0], "transition_levels": []}}}, "agreement": "The functionals r²SCAN, HSE06 and DD-RSH-CAM agree that this defect stays neutral, with no donor or acceptor level. These results aren't independent: the hybrids start from r²SCAN's structures and spins, or from each other's, and try no other charge, and r²SCAN takes HSE06's band edges.", "formation_energy_from_the_elements_in_mid_gap": {"about": "The guest comes from its element at 0 K, and any atom that it replaces returns to its own, so no compound limits their chemical potentials. The Fermi level is in the middle of HSE06's gap, and each method has its own lowest charge there. The elements have r²SCAN's structures and magnetic orders in each method, but for weak moments and moves worth under 0.05 eV, and any change that r²SCAN found in a larger supercell is added in each. Unless it's noted otherwise, the r²SCAN and rev-vdW-DF2 values are VASP's, shifted by our DFT code's difference from it on single points in r²SCAN. The HSE06 value comes from the same code and supercells as its levels, with no dispersion forces. The rev-vdW-DF2 value comes from single points in VASP on r²SCAN's structures and spins, at each charge within 0.5 eV of the lowest in r²SCAN. HSE06's and rev-vdW-DF2's formation energies haven't been checked against measurements.", "r²SCAN": {"program": "VASP, shifted towards our DFT code", "charge": 0, "energy_eV": 0.82}, "HSE06": {"program": "our DFT code", "charge": 0, "energy_eV": 0.98, "by_charge_with_fermi_level_at_valence_band_top_eV": {"0": 0.98}}, "rev-vdW-DF2": {"program": "VASP, shifted towards our DFT code", "charge": 0, "energy_eV": 0.48}, "agreement": {"on_the_sign": "they agree", "spread_eV": 0.5, "spread_as_percent_of_the_mean_size": 66}}, "explaining_quantities": {"about": "These are for the first supercell, and the charges that came out stable, except those whose energy is only an estimate. Each functional relaxes from the last one's structure, and stops once it's predicted to gain under 8 meV more (16 in r²SCAN, after its first step), so distances may be a few hundredths of an Å off its own minimum, or still the last one's. One k-point can split bonds that should be equal, by as much as 6% for a soft centre in a narrow gap, and so a splitting of that size doesn't show a real distortion. A guest's move off its site may be false too. Orbitals are Kohn–Sham ones at the supercell's one k-point, which misses the band edges, and count from that functional's own valence-band top with no correction for the cell's charge, so they aren't transition levels. The nearest atoms needn't all be bonded.", "host_band_edges_on_r²SCAN's_structure_with_the_mean_potentials_aligned": {"r²SCAN": {"valence_band_top_eV": 0.0, "conduction_band_bottom_eV": 1.89}, "HSE06": {"valence_band_top_eV": -0.26, "conduction_band_bottom_eV": 2.03}}, "host_static_permittivity_in_r²SCAN_principal_values": [10.9, 10.9, 10.9], "r²SCAN": {"moments_and_shares": "within VASP's atomic spheres", "nearest_atoms_of_the_replaced_atom_Å": {"Ga": [2.36, 2.36, 2.36], "Al": [2.36]}, "by_charge": {"0": {"no_atom_moved_in_this_functional": true, "nearest_atoms_Å": {"Al": [1.96], "Ga": [2.07, 2.07, 2.08]}, "guest_off_its_site_Å": 0.03, "largest_move_of_a_host_atom_Å": 0.37, "the_cell's_moment_μB": 0, "highest_filled_orbital": {"eV": -0.56, "percent_on_the_guest": 0}, "lowest_empty_orbital": {"eV": 2.03, "percent_on_the_guest": 7}}}}, "HSE06": {"moments_and_shares": "Hirshfeld's and Voronoi's, in our DFT code", "nearest_atoms_of_the_replaced_atom_Å": {"Ga": [2.36, 2.36, 2.36], "Al": [2.36]}, "by_charge": {"0": {"no_atom_moved_in_this_functional": true, "nearest_atoms_Å": {"Al": [1.96], "Ga": [2.07, 2.07, 2.08]}, "guest_off_its_site_Å": 0.03, "largest_move_of_a_host_atom_Å": 0.37, "the_cell's_moment_μB": 0, "highest_filled_orbital": {"eV": -0.58, "percent_on_the_guest": 0}, "lowest_empty_orbital": {"eV": 2.48, "percent_on_the_guest": 4}}}}, "DD-RSH-CAM": {"moments_and_shares": "Hirshfeld's and Voronoi's, in our DFT code", "nearest_atoms_of_the_replaced_atom_Å": {"Al": [2.35], "Ga": [2.37, 2.37, 2.37]}, "by_charge": {"0": {"nearest_atoms_Å": {"Al": [1.95], "Ga": [2.07, 2.07, 2.07]}, "guest_off_its_site_Å": 0.04, "largest_move_of_a_host_atom_Å": 0.37, "the_cell's_moment_μB": 0, "highest_filled_orbital": {"eV": -0.56, "percent_on_the_guest": 0}, "lowest_empty_orbital": {"eV": 2.6, "percent_on_the_guest": 4}}}}}, "structure": {"host": {"relaxed_in": "r²SCAN", "relaxed_by": "our DFT code", "cell": {"a": 5.459}, "sites": [["Ga", "3c", 0, 0.5, 0.5], ["Al", "1a", 0, 0, 0], ["P", "4e", 0.25, 0.25, 0.25]], "starting_structure": "an ordered model of a disordered alloy, made by putting other elements into a structure from the Materials Project or the Crystallography Open Database and relaxing it with the learned potential PET-OMat"}, "defect_in_r²SCAN": {"supercell_vectors_Å": [[-5.459, -5.459, 5.459], [-5.459, 5.459, 5.459], [-5.459, 0.0, -10.919]], "the_16_nearest_atoms_from_the_guest_by_charge_Å": {"0": [["Al", -1.14, -1.13, -1.13], ["Ga", 1.21, -1.18, 1.2], ["Ga", 1.21, 1.2, -1.18], ["Ga", -1.19, 1.2, 1.21], ["P", 0.01, -2.63, -2.64], ["P", -2.65, 0.01, -2.63], ["P", -2.65, -2.64, 0.02], ["P", 0.01, 2.68, -2.65], ["P", 0.01, -2.64, 2.69], ["P", -2.65, 2.69, 0.02], ["P", 2.69, -2.65, 0.01], ["P", 0.01, 2.68, 2.68], ["P", 2.68, 2.68, 0.01], ["P", 2.68, 0.01, 2.68], ["P", 2.69, 0.02, -2.67], ["P", -2.66, 0.02, 2.71]]}}}, "notes": {"on all the methods": ["Charges from +2 to −2 were calculated, in a supercell of 48 atoms whose images lie 9.5 Å apart. There, at one mean-value k-point, away from Γ, VASP relaxed 28 defect structures with PBEsol, and then, with r²SCAN, the best at each charge that the defect held. A relaxation stops, often at its first step in the second functional, once it is predicted to gain under 4 meV more in the first or 8 meV in the second (16 after its first step), and that gain is counted. One that runs out of steps may have up to 50 meV left. The size correction (after Kumagai and Oba) uses a static permittivity of 10.9. Of the structures in PBEsol, 4 began from random distortions, at a charge of 0. Where PBEsol left other forms near the best there, the lowest few were relaxed in r²SCAN too. Last, one in PBEsol began from the best structure of a nearby charge. That stage found no clearly lower state that is counted.", "An electron that might trap itself beside it wasn't sought.", "Only the nearest neighbours are listed, so longer bonds may be left out.", "Every value leaves out spin–orbit coupling, which in r²SCAN narrows the host's gap by 0.02 eV (1%).", "The host was relaxed with its symmetry kept. On a coarser k-mesh that both codes took, VASP's gap with the supercell's PAW files differs from our DFT code's in HSE06 by +0.000 eV (+0.0%), and in DD-RSH-CAM by +0.007 eV (+0.3%).", "DD-RSH-CAM's share of exact exchange comes from the electronic permittivity in r²SCAN, and wasn't made self-consistent. Fitted to the screening in the random-phase approximation on r²SCAN's bands, its inverse range is 1.25 Å⁻¹.", "The search can still miss a lower structure. In 91 settled defects of a random sample, twelve further random starting structures at each charge that they held lowered the least energy at some Fermi level by over 0.1 eV in 11, in r²SCAN's first supercell. The median of those falls was 0.4 eV (17% of the gap), and the largest 1.9 eV. Counting unstable charges too, 27 of 424 states fell by over 0.1 eV. This record's values include no such further random structures.", "To scale any error here, 0.1 eV is 4.4% of this crystal's gap in HSE06. The tests and other runs of ours that the methods' notes cite mostly used earlier builds of the programs."], "on r²SCAN": ["Aligned by the mean electrostatic potential, HSE06's valence-band top lies 0.26 eV below r²SCAN's, and its conduction-band bottom 0.14 eV above r²SCAN's, whose gap is 1.89 eV with the supercell's settings. Unless it is said below, a deep level stays put while those edges move, so its depth changes by that edge's shift.", "With r²SCAN, VASP also relaxed the states that are stable or nearly so in a larger supercell, of 96 atoms whose images lie 13.4 Å apart, and corrected them likewise. That changed their energies by +0.03 eV at 0. The results include those changes, while the structures are the first cell's. Any other charge takes the change of the nearest one that was repeated. Counting from the valence-band top, the first cell alone gave no level in the gap.", "The defect is neutral at every Fermi level, with no level in the gap.", "At a charge of 0, it has 1 Al at 1.96 Å and 3 Ga at 2.07 Å, where P had 3 Ga at 2.36 Å and 1 Al at 2.36 Å.", "These energies put the crystal 3 meV per atom above its competing phases of other formulas, which is within the functional's error, so it is taken as level with them, which narrows the chemical potentials' range or fixes them.", "With the Fermi level at the valence-band top, the formation energy is 4.61 eV at a charge of +2 and 5.53 eV at +1. By these runs those charges are never stable, and in a larger cell the defect may not keep them.", "N₂ is taken as no richer than at 1000 K and 1 bar, and all else is at 0 K.", "The chemical potentials rest on energies at 0 K in r²SCAN, by our DFT code, of the elements, the host and any competing phases, each relaxed within its symmetry and searched for lower magnetic states in small cells. Those phases were picked from lists of known and predicted crystals by earlier calculations and learned potentials' estimates, so one may have been missed. Unmeasured cells that seem to be only the host with a little of the guest weren't counted.", "The formation energy depends only on the difference between the two chemical potentials, and other pairs may give the same."], "on HSE06": ["Our DFT code then relaxed the perfect cell and three of the defect's structures in HSE06, on the same lattice. The perfect cell's atoms hardly moved. The valence-band top and the gap of 2.29 eV are HSE06's by our DFT code for the crystal's own cell, whose atoms were relaxed likewise, but on a k-mesh and with its symmetry kept. That hardly changed the gap.", "At each structure's end our DFT code searched for a lower electronic state, with the net spin free. The atoms were held in that search, so it can miss a state that is lower only once they have moved. For the states that count it found none more than 0.03 eV lower.", "With r²SCAN, VASP also relaxed the states that are stable or nearly so in a larger supercell, of 96 atoms whose images lie 13.4 Å apart, and corrected them likewise. That changed their energies by +0.03 eV at 0. HSE06 wasn't run in that cell, and its energies at those charges are given the same changes. Any other charge takes the change of the nearest one that was repeated.", "The defect is neutral at every Fermi level, with no level found in the gap. No positive state was found to be stable in the gap. No negative state was found to be stable in the gap.", "Counting from the valence-band top, the study from r²SCAN's energies, in the same gap, has no level in the gap.", "At a charge of 0, it has 1 Al at 1.96 Å and 3 Ga at 2.07 Å, where P had 3 Ga at 2.36 Å and 1 Al at 2.36 Å.", "The defect's own relaxation in HSE06 gained 0.01 eV at +2, 0.01 eV at +1 and 0.00 eV at 0."], "on DD-RSH-CAM": ["Our DFT code then relaxed the perfect cell and three of the defect's structures in DD-RSH-CAM, on the same lattice. The perfect cell's atoms moved by up to 0.01 Å, which gained 0.01 eV, and the defect's structures were given the same moves beforehand. The valence-band top and the gap of 2.38 eV are DD-RSH-CAM's by our DFT code for the crystal's own cell, whose atoms were relaxed likewise, but on a k-mesh and with its symmetry kept. That widened the gap by 0.01 eV. DD-RSH-CAM's share of exact exchange falls from 100% at short range to 11% at long range, which is the inverse of the crystal's electronic permittivity, and is half way between at 0.4 Å.", "At each structure's end our DFT code searched for a lower electronic state, with the net spin free. The atoms were held in that search, so it can miss a state that is lower only once they have moved. For the states that count it found none more than 0.03 eV lower.", "With r²SCAN, VASP also relaxed the states that are stable or nearly so in a larger supercell, of 96 atoms whose images lie 13.4 Å apart, and corrected them likewise. That changed their energies by +0.03 eV at 0. DD-RSH-CAM wasn't run in that cell, and its energies at those charges are given the same changes. Any other charge takes the change of the nearest one that was repeated.", "The defect is neutral at every Fermi level, with no level found in the gap. No positive state was found to be stable in the gap. No negative state was found to be stable in the gap.", "Counting from the valence-band top, the study from r²SCAN's energies, in HSE06's gap of 2.3 eV, has no level in the gap.", "At a charge of 0, it has 1 Al at 1.95 Å and 3 Ga at 2.07 Å, where P had 1 Al at 2.35 Å and 3 Ga at 2.37 Å.", "The defect's own relaxation in DD-RSH-CAM gained 0.02 eV at +2, 0.02 eV at +1 and 0.01 eV at 0."]}, "run_times": ["HSE06 single point, with a search for lower states, in our DFT code (48 atoms): 462 s on 8 vCPUs (Intel Xeon).", "HSE06 relaxation, with a search for lower states, in our DFT code, 4 runs (48 atoms): 107 to 499 s each on 8 vCPUs (AMD EPYC, Intel Xeon).", "HSE06 band edges of the host in our DFT code, 2 runs (8 atoms): 18 to 38 s each on 16 vCPUs (Intel Xeon).", "HSE06 relaxation of the host's own cell in our DFT code (8 atoms): 9 s on 8 vCPUs (AMD EPYC).", "DD-RSH-CAM single point, with a search for lower states, in our DFT code (48 atoms): 211 s on 8 vCPUs (AMD EPYC).", "DD-RSH-CAM relaxation, with a search for lower states, in our DFT code, 4 runs (48 atoms): 181 to 800 s each on 8 vCPUs (Intel Xeon).", "DD-RSH-CAM band edges of the host in our DFT code, 2 runs (8 atoms): 51 to 54 s each on 16 vCPUs (Intel Xeon).", "DD-RSH-CAM relaxation of the host's own cell in our DFT code (8 atoms): 35 s on 8 vCPUs (Intel Xeon).", "HSE06 single point of a reference in our DFT code, 2 runs (2 to 4 atoms): 8 to 54 s each on 8 vCPUs (AMD EPYC, Intel Xeon).", "r²SCAN single point, with a search for lower states, in our DFT code, 2 runs (48 atoms): 26 to 33 s each on 8 vCPUs (AMD EPYC).", "r²SCAN single point of a reference in our DFT code, 2 runs (2 to 4 atoms): 3 to 4 s each on 8 vCPUs (AMD EPYC)."]}